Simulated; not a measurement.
{"title": "Selective deposition: HfCl₄ [hafnium tetrachloride] on a layer of the inhibitor aniline on bare tetragonal W₂N(001), of the β-Mo₂N type", "layer": {"each_molecule_binds_by": "aniline → C₆H₆N* + ½ H₂", "molecules_in_the_full_cell": 4, "molecules_per_nm2": 2.7, "note": "The layer is taken as given here, whether or not it would form and last at a process's temperature."}, "notation": "A star marks what is bound to the surface, and an inhibitor's group is written as its formula in square brackets.", "series": [{"series": "Selective deposition: HfCl₄ [hafnium tetrachloride] on a layer of aniline on each surface", "what_changes": "the surface"}, {"series": "Selective deposition: each precursor on a layer of aniline on bare tetragonal W₂N(001), of the β-Mo₂N type", "what_changes": "the precursor"}, {"series": "Selective deposition: HfCl₄ [hafnium tetrachloride] on a layer of each inhibitor on bare tetragonal W₂N(001), of the β-Mo₂N type", "what_changes": "the inhibitor"}], "method": {"slab": "The slab was cut from the bulk crystal, with 4 atomic layers. The lowest 2 are held at the bulk's places. The best arrangements from annealing with the learned potential PET-MAD-S were at most 0.01 eV lower in DFT. Learned potentials proposed the layer's packing. For this record DFT relaxed all but the 48 held atoms of the slab's 148 (W₆₄C₂₄H₂₄N₃₆), in a periodic cell of 12.10 by 12.10 Å at 90° (1.46 nm²) that is 27.5 Å high. Those atoms and that height are the full layer's.", "dft": "Plane-wave PAW DFT, with a cutoff of 510 eV (around which the plane waves fade out), a 2×2 mesh of k-points shifted from Γ by 0.5 and 0.5 of a step, Gaussian smearing of 0.2 eV and a dipole correction. Each gas is one molecule in a box, at the same cutoff. Structures were converged on r²SCAN+rVV10's own forces, to 0.05 eV/Å, or at worst 0.1, unless a doubt says otherwise, by our optimiser, in which a learned potential only chooses the next point. Each energy is then a single point with a search for lower electronic states, magnetic ones included. The values in optB88-vdW and rev-vdW-DF2 are such single points on r²SCAN+rVV10's structures, and not those methods' own minima or saddles.", "search": "The structures were proposed by the potential PET-MAD (PET-MAD-S 1.6, learned from r²SCAN without spin), with D3(BJ) added. For binding, the whole precursor was dropped on the layer from up to 32 starts, and the lowest were briefly annealed with the layer. A reaction's own start counts as bound too, unless the potential's way in to it has a hump that would hinder it. A lower start behind such a hump is noted, or listed as a reaction if it binds by over 1.8 eV. Each search's energies count from the lowest, in DFT, of a few forms of the layer alone, among them any lower one that it had itself made. These reactions were searched, unless a note says otherwise: the sort that is fastest on the clean face and up to two others, at the roomiest places that the layer leaves, and the likeliest of a few sorts of attack on the inhibitor. For each, the precursor was lowered into the layer from up to 32 starts, held with its bonds half made, and annealed. The lowest structures were climbed to saddles, or scanned along those bonds. Where the top was low, the precursor was also drawn back out by stages, to look for a higher point on its way in. DFT then converged the best path's top and its products, but didn't follow the path between them. A saddle has a negative curvature in DFT along the reacting bonds, and may have soft unstable motions besides. Where none was reached, the top is a structure that springs held, without the springs' energy, which can lie above or below the true saddle. Where the way in has a top too, the values are for the one whose free energy at 500 K is estimated to be higher, and each rate takes whichever is higher by its own method and temperature. A second learned potential also annealed some of the best structures, and its structure is used where DFT found that clearly lower. A lower pose or path, or another reaction altogether, may exist.", "states": "All of these are r²SCAN+rVV10's, unless a key names another method. An atom's number is its place in the cell, and a bonded neighbour is any atom within about 1.3 times the sum of the covalent radii, which at a saddle can be a mere contact. Energies count from the surface before the step, with any arriving gas far away. Atoms' moments are Hirshfeld's. The dipole is the whole cell's, and is positive where its positive end is on top. The room above a site is the mean distance to the inhibitors' nearest heavy atom from points 1.5, 3 and 4.5 Å above it, each counted up to 6 Å. Positions are those of the precursor and the atoms that hold it, with the vacuum along +z.", "rates": "Rates are by transition-state theory, from each named method's energies on r²SCAN+rVV10's structures, with a value for each temperature. The spread is the range of the methods' logarithms. rev-vdW-DF2 and optB88-vdW are close kin, so their agreement shows little. Gases are ideal, with their translation, rigid rotation, symmetry number and spin. Vibrations from the clean face are r²SCAN+rVV10's harmonic ones for the same sort of state without the inhibitor, so they leave out any entropy that crowding takes. Estimated vibrations come from a rule of ours, which turns a gas's rigid motions into soft vibrations and is fitted to calculated ones, so their prefactors are only typical ones. On 919 calculated states, most of them outside that fit, it misses the free energy's thermal part by 12% on average (about 13-fold in a rate at 280 °C), and by far more with bulky ligands, so it's shifted to match a like calculated state where there is one. Every site is taken to cover 0.2 nm², to match the calculated one, to ignore its neighbours and to trap each molecule that strikes it while it's empty. Desorption follows from that by detailed balance. “At once” marks a constant over kT/h, about 10¹³ s⁻¹, where this theory fails and no spread is given. A reaction's rate is how fast an unreacted site is converted for good, if that were its only reaction. A product can fall back until its by-product leaves, or until a further step uses it up, which is assumed to take a second. Only the time that a site spends unreacted is counted, so a rate can exceed that step's. The rate includes the wait for a molecule, so it can't exceed the collisions, and methods that all reach that limit may still differ on the barrier. Tunnelling, other conformers and a weakly bound molecule's free gliding are left out, so the spread isn't the whole error. These are single steps on an ideal face, and not rates of growth."}, "known_errors": ["This method's transition states missed our check against measurements: r²SCAN+rVV10 put 18 of 19, mostly of small molecules on silicon and metals, lower against the gas than experiments do, and was off by 0.38 eV on average (76% of their mean size, or 3.7 decades in a rate at 250 °C), and rev-vdW-DF2 by 0.30 eV (59%). A second check judged r²SCAN+rVV10's mean errors by pass marks that we fixed beforehand. Its measurements are mostly of small molecules, and its desorptions mostly of weakly bound ones, near 200 K. The 55 free-energy barriers to desorption from metals were 22% off, mostly too high, which passes, but is no better than guessing one value for all (rev-vdW-DF2 was 30% off, mostly too low, and misses). Without Au and Ag r²SCAN+rVV10's error is 32%, which would miss. The 31 on bare oxides and graphite were 18% off, which passes (rev-vdW-DF2 was 29% off, and misses). The 20 prefactors of desorption were 1.5 decades off, mostly too high, which only just passes, but is no better than guessing one value for all. The 16 free-energy barriers to a first reaction on metals were 26% off, mostly too low, which misses (rev-vdW-DF2 was 26% off, mostly too low, and misses). The 14 free-energy barriers to a layer's decomposition on metals were 51% off, mostly too high, which misses, and is no better than guessing one value for all (rev-vdW-DF2 was 50% off, and misses). The worst was four times too high, in a perfect layer that left its fragments no free site, and 3 more layers gave no value. The 10 chances that a precursor reacts at a collision were 4.2 decades off, too high in 8, which misses, and is no better than guessing one value for all (rev-vdW-DF2 was 4.0 decades off, too high in 8, and misses). About half of those references are our estimates from the dose that saturates a face, whereas the calculation is for its best site. The 12 chances that H₂ or CH₄ reacts at a collision with a metal were 1.6 decades off, too high in 12, which passes (rev-vdW-DF2 was 1.0 decades off, too high in 10, and passes). The 43 full layers' densities were 27% off, which misses. On metals the outcome was right for 42 of 43 molecules that react on heating, and 18 of 27 that leave whole, which misses. Another 5 of its slowest cases hadn't ended. No rate was checked for a precursor of Mo, Ru or Hf, on a native oxide, or for any precursor on a layer.", "The layer is one packing in a small periodic cell, on an ideal slab, and a missing molecule repeats in every cell. A real layer has a range of gaps, and boundaries and dirt, and can spread aside to make room. A co-reactant can also change it, as by hydrolysing a silane's remaining ligands. So these numbers don't say whether a real film grows. No barrier in a layer has been checked against a measurement.", "Forty cases on layers were searched again, from another seed and with twice the effort. In r²SCAN+rVV10, 76 bound states moved by 0.06 eV on average (5% of the binding), and three were lower by 0.2 to 0.9 eV. 126 reactions' tops moved by 0.15 eV (13% of their mean distance from the gas's level): 12 were lower by 0.2 to 1.3 eV, and 14 higher by 0.2 to 1.0. So the fastest rate at 250 °C moved over a hundredfold on 17 of 75 faces. Both searches share their potentials and their rules for sites, and can miss the same path.", "Outside the rates, energies are electronic ones, extrapolated to no smearing, with no zero-point, thermal or entropy terms and no spin–orbit coupling. They hold for this slab and coverage, and the slab's size wasn't varied for this case.", "These are calculated steps on ideal slabs, and no forecast of whether or where a film grows, even where the methods agree. A rule that we built on such steps called 22 of 50 published cases of selective deposition rightly (44%), where always saying “no selectivity” gets 25.", "The W₂N(001) slab isn't in its lowest form. The values here count from the slab as it was prepared, unless they say otherwise."], "doubts": ["This ordered crystal is a model of the cubic phase, whose N atoms are disordered."], "on_the_full_layer": {"the_layer_alone": {"room_above_the_roomiest_site_Å": 2.7, "moments_muB": {"cell": -0.04}, "work_function_eV": 3.47, "cell's_moment_by_method_muB": {"r²SCAN+rVV10": 0.0, "rev-vdW-DF2": 0.0, "optB88-vdW": 0.0}, "dipole_e_Å": 0.73}, "binding": {"value": {"quantity": "adsorption energy of the whole precursor, which is negative where it binds", "eV": {"r²SCAN+rVV10": -1.08, "optB88-vdW": -1.2, "rev-vdW-DF2": -0.93}, "agreement": "The slab's 3 methods with dispersion agree on the sign, and span 0.27 eV, or 25% of r²SCAN+rVV10's value."}, "held_by": "bonding of its Hf to an inhibitor's N", "shortest_distances_Å": {"its Hf to an inhibitor's N": 2.18}, "height_of_its_Hf_above_the_undisturbed_layer's_highest_heavy_atom_Å": 1.6, "bader_charge_of_the_bound_molecule_e": -0.18, "changes_among_the_surface's_own_bonds": "W95–N97 and W95–C98 parted", "notes": ["In optB88-vdW the atoms' moments differ much from r²SCAN+rVV10's in the bound precursor and the layer alone.", "In rev-vdW-DF2 the atoms' moments differ much from r²SCAN+rVV10's in the bound precursor and the layer alone."]}, "reactions": [{"sort": "scission of its Hf–Cl bond", "equation": "HfCl₄ → HfCl₃* + Cl*", "outcome": "Its products didn't keep their bonds as DFT relaxed them."}, {"sort": "an attack at the inhibitor's own N–H", "equation": "[C₆H₅N]H* + HfCl₄ → [C₆H₅N]HfCl₃* + HCl", "outcome": "DFT converged a saddle, which in the learned potential leads from the whole precursor to the products. On the way in between the inhibitors, the potential found no hump that lay above both its own top of the reaction and a level 1.1 eV under the gas.", "values": [{"quantity": "energy of the saddle, from the layer and the gas apart", "eV": {"r²SCAN+rVV10": 0.45, "optB88-vdW": 0.22, "rev-vdW-DF2": 0.48}, "agreement": "The slab's 3 methods with dispersion agree on the sign, and span 0.26 eV, or 58% of r²SCAN+rVV10's value."}, {"quantity": "barrier, from the bound precursor to the saddle", "eV": {"r²SCAN+rVV10": 1.53, "optB88-vdW": 1.43, "rev-vdW-DF2": 1.42}, "agreement": "The slab's 3 methods with dispersion span 0.11 eV, or 7% of r²SCAN+rVV10's value."}, {"quantity": "reaction energy with all the products on the surface, from the layer and the gas apart", "eV": {"r²SCAN+rVV10": 0.36, "optB88-vdW": 0.11, "rev-vdW-DF2": 0.37}, "agreement": "The slab's 3 methods with dispersion agree on the sign, and span 0.26 eV, or 72% of r²SCAN+rVV10's value."}, {"quantity": "reaction energy with its last product in the gas, from the layer and the gas apart", "eV": {"r²SCAN+rVV10": 0.8, "optB88-vdW": 0.59, "rev-vdW-DF2": 0.79}, "agreement": "The slab's 3 methods with dispersion agree on the sign, and span 0.21 eV, or 26% of r²SCAN+rVV10's value."}], "notes": ["In optB88-vdW the atoms' moments differ much from r²SCAN+rVV10's in the reaction's top, the products on the surface, the surface without what leaves and the layer alone.", "In rev-vdW-DF2 the atoms' moments differ much from r²SCAN+rVV10's in the reaction's top, the products on the surface, the surface without what leaves and the layer alone."], "states": [{"state": "the reaction's top", "energy_eV": 0.45, "lengths_Å": {"H117–Cl150": 1.3, "Hf149–N110": 1.93, "N110–H117": 2.45, "Hf149–Cl150": 4.41}, "height_of_its_Hf_above_the_undisturbed_layer's_highest_heavy_atom_Å": 1.6, "other_changes_among_the_surface's_own_bonds": "W94–N110 and W94–C111 parted", "bonded_neighbours_Å": {"N110": "C111 1.32, Hf149 1.93", "H117": "Cl150 1.30", "Hf149": "N110 1.93, Cl153 2.34, Cl151 2.34, Cl152 2.36", "Cl150": "H117 1.30"}, "bader_charges_e": {"N110": -1.47, "H117": 0.33, "Hf149": 2.36, "Cl150": -0.35}, "moments_muB": {"cell": -0.11, "N110": 0.0, "H117": 0.0, "Hf149": 0.0, "Cl150": 0.0}, "work_function_eV": 4.56, "dipole_e_Å": -0.15}, {"state": "the products on the surface", "energy_eV": 0.36, "lengths_Å": {"H117–Cl150": 1.3, "Hf149–N110": 1.9, "N110–H117": 3.7, "Hf149–Cl150": 4.81}, "height_of_its_Hf_above_the_undisturbed_layer's_highest_heavy_atom_Å": 1.6, "other_changes_among_the_surface's_own_bonds": "W94–N110 parted", "bonded_neighbours_Å": {"N110": "C111 1.32, Hf149 1.90", "H117": "Cl150 1.30", "Hf149": "N110 1.90, Cl151 2.34, Cl152 2.36, Cl153 2.38", "Cl150": "H117 1.30"}, "bader_charges_e": {"N110": -1.46, "H117": 0.35, "Hf149": 2.35, "Cl150": -0.38}, "moments_muB": {"cell": -0.11, "N110": 0.0, "H117": 0.0, "Hf149": 0.0, "Cl150": 0.0}, "work_function_eV": 4.49, "dipole_e_Å": -0.09}, {"state": "the surface without what leaves", "energy_eV": 0.8, "lengths_Å": {"Hf149–N110": 1.91}, "height_of_its_Hf_above_the_undisturbed_layer's_highest_heavy_atom_Å": 1.5, "other_changes_among_the_surface's_own_bonds": "W94–N110 parted", "bonded_neighbours_Å": {"N110": "C111 1.32, Hf149 1.91", "Hf149": "N110 1.91, Cl153 2.34, Cl151 2.35, Cl152 2.37"}, "bader_charges_e": {"N110": -1.46, "Hf149": 2.36}, "moments_muB": {"cell": -0.11, "N110": 0.0, "Hf149": 0.0}, "work_function_eV": 4.57, "dipole_e_Å": -0.15}], "positions_Å": {"the reaction's top": "N110 2.65 0.69 15.62; C111 2.81 1.64 14.72; H117 4.80 0.55 16.79; Hf149 1.69 0.16 17.21; Cl150 6.08 0.57 16.99; Cl151 -0.26 1.46 17.29; Cl152 1.01 -2.10 17.16; Cl153 3.05 0.66 19.04"}}], "rates": {"celsius": [150, 250, 350], "gas_pressure_Pa": 10, "log10_collisions_with_a_site_per_second": [4.2, 4.1, 4.1], "the_whole_molecule": {"vibrations": "estimated", "entropy_of_adsorption_J_per_mol_K_at_250_C_and_1_bar": -205, "desorption": {"log10_prefactor_per_second_at_250_C": 18.6, "arrhenius_activation_energy_eV_at_250_C": {"r²SCAN+rVV10": 1.01, "rev-vdW-DF2": 0.87, "optB88-vdW": 1.14}, "log10_rate_constant_per_second": {"r²SCAN+rVV10": [6.5, 8.8, 10.4], "rev-vdW-DF2": [8.2, 10.2, 11.5], "optB88-vdW": [5.0, 7.6, 9.3], "spread": [3.2, 2.6, 2.2]}}, "log10_share_of_sites_taken_if_it_did_not_react": {"r²SCAN+rVV10": [-2.3, -4.7, -6.3], "rev-vdW-DF2": [-4.0, -6.1, -7.5], "optB88-vdW": [-0.9, -3.5, -5.3], "spread": [3.1, 2.6, 2.2]}}, "reactions": [{"equation": "[C₆H₅N]H* + HfCl₄ → [C₆H₅N]HfCl₃* + HCl, where the inhibitor's group is in square brackets", "vibrations": "estimated", "over_its_transition_state_from_the_bound_molecule": {"log10_prefactor_per_second_at_250_C": 13.1, "arrhenius_activation_energy_eV_at_250_C": {"r²SCAN+rVV10": 1.52, "rev-vdW-DF2": 1.41, "optB88-vdW": 1.42}, "log10_rate_constant_per_second": {"r²SCAN+rVV10": [-5.0, -1.5, 0.8], "rev-vdW-DF2": [-3.6, -0.4, 1.7], "optB88-vdW": [-3.8, -0.6, 1.6], "spread": [1.4, 1.1, 0.9]}}, "log10_reverse_rate_constant_per_second": {"r²SCAN+rVV10": [11.6, 11.9, 12.1], "rev-vdW-DF2": [11.4, 11.7, 12.0], "optB88-vdW": [11.4, 11.7, 12.0], "spread": [0.2, 0.2, 0.1]}, "desorption_of_its_by_product": {"log10_rate_constant_per_second": {"r²SCAN+rVV10": [12.4, "at once", "at once"], "rev-vdW-DF2": [12.6, "at once", "at once"], "optB88-vdW": [11.9, 12.8, "at once"], "spread": [0.7, null, null]}}, "log10_chance_that_a_colliding_molecule_reacts_before_it_leaves": {"r²SCAN+rVV10": [-11.5, -10.4, -9.6], "rev-vdW-DF2": [-11.9, -10.6, -9.8], "optB88-vdW": [-8.9, -8.2, -7.7], "spread": [3.0, 2.4, 2.1]}, "log10_rate_per_site_per_second": {"r²SCAN+rVV10": [-7.4, -6.3, -5.5], "rev-vdW-DF2": [-7.7, -6.5, -5.7], "optB88-vdW": [-4.8, -4.1, -3.6], "spread": [2.9, 2.4, 2.1]}}]}}, "on_the_layer_with_one_molecule_missing": {"doubts": ["Some of these results are doubtful; see the notes after them."], "the_layer_alone": {"room_above_the_roomiest_site_Å": 4.2, "moments_muB": {"cell": -0.05}, "work_function_eV": 3.78, "cell's_moment_by_method_muB": {"r²SCAN+rVV10": 0.0, "rev-vdW-DF2": 0.0, "optB88-vdW": 0.0}, "dipole_e_Å": 0.49}, "binding": {"doubts": ["Some of these results are doubtful; see the notes after them."], "value": {"quantity": "adsorption energy of the whole precursor, which is negative where it binds", "eV": {"r²SCAN+rVV10": -3.08, "optB88-vdW": -2.61, "rev-vdW-DF2": -2.57}, "agreement": "The slab's 3 methods with dispersion agree on the sign, and span 0.51 eV, or 17% of r²SCAN+rVV10's value."}, "held_by": "bonding of its Hf to the face's W, bonding of its Cl to the face's W and hydrogen bonding of its Cl to an inhibitor's H", "shortest_distances_Å": {"its Cl to the face's W": 2.49, "its Hf to the face's W": 2.81}, "height_of_its_Hf_above_the_undisturbed_layer's_highest_heavy_atom_Å": -0.7, "bader_charge_of_the_bound_molecule_e": -0.66, "notes": ["In optB88-vdW the atoms' moments differ much from r²SCAN+rVV10's in the bound precursor and the layer alone.", "In rev-vdW-DF2 the atoms' moments differ much from r²SCAN+rVV10's in the bound precursor and the layer alone."], "notes_on_the_results": {"doubts": ["The program warned of the electronic state or energy of the bound precursor (unconfirmed state)."]}}, "reactions": [{"sort": "scission of its Hf–Cl bond", "equation": "HfCl₄ → HfCl₃* + Cl*", "outcome": "DFT converged a saddle. On the way in between the inhibitors, the potential found no hump that lay above both its own top of the reaction and a level 1.1 eV under the gas.", "doubts": ["Some of these results are doubtful; see the notes after them."], "values": [{"quantity": "energy of the saddle, from the layer and the gas apart", "eV": {"r²SCAN+rVV10": -3.08, "optB88-vdW": -2.74, "rev-vdW-DF2": -2.71}, "agreement": "The slab's 3 methods with dispersion agree on the sign, and span 0.37 eV, or 12% of r²SCAN+rVV10's value."}, {"quantity": "barrier, from the bound precursor to the saddle", "eV": {"r²SCAN+rVV10": 0.0, "optB88-vdW": -0.13, "rev-vdW-DF2": -0.13}, "agreement": "The slab's 3 methods with dispersion span 0.13 eV."}, {"quantity": "that top less the same reaction's on the clean face, each from its own reactants apart, in its own cell and at its own best site, which needn't be the same one", "eV": {"r²SCAN+rVV10": 0.85, "optB88-vdW": 0.41, "rev-vdW-DF2": 0.46}, "agreement": "The slab's 3 methods with dispersion agree on the sign, and span 0.44 eV, or 52% of r²SCAN+rVV10's value."}, {"quantity": "reaction energy with all the products on the surface, from the layer and the gas apart", "eV": {"r²SCAN+rVV10": -3.13, "optB88-vdW": -2.83, "rev-vdW-DF2": -2.77}, "agreement": "The slab's 3 methods with dispersion agree on the sign, and span 0.36 eV, or 12% of r²SCAN+rVV10's value."}], "notes": ["optB88-vdW's values are less sure, since the program warned of the products on the surface (density in vacuum).", "In optB88-vdW the atoms' moments differ much from r²SCAN+rVV10's in the reaction's top, the products on the surface and the layer alone.", "rev-vdW-DF2's values are less sure, since the program warned of the products on the surface (density in vacuum).", "In rev-vdW-DF2 the atoms' moments differ much from r²SCAN+rVV10's in the reaction's top, the products on the surface and the layer alone."], "states": [{"state": "the reaction's top", "energy_eV": -3.08, "lengths_Å": {"Hf136–Cl139": 4.18, "Hf136–W93": 3.24, "Cl139–W96": 2.35}, "height_of_its_Hf_above_the_undisturbed_layer's_highest_heavy_atom_Å": -0.5, "other_changes_among_the_surface's_own_bonds": "W79–N97 formed", "bonded_neighbours_Å": {"W93": "N81 2.10, N64 2.10, N88 2.24, Cl140 2.46", "W96": "N59 2.10, N83 2.10, N84 2.18, Cl139 2.35", "Hf136": "N88 2.20, N123 2.20, Cl138 2.35, Cl137 2.39, Cl140 2.52", "Cl139": "W96 2.35"}, "bader_charges_e": {"W93": 1.11, "W96": 1.3, "Hf136": 2.35, "Cl139": -0.62}, "moments_muB": {"cell": -0.07, "W93": 0.0, "W96": 0.0, "Hf136": 0.0, "Cl139": 0.0}, "work_function_eV": 4.38, "dipole_e_Å": 0.0}, {"state": "the products on the surface", "energy_eV": -3.13, "lengths_Å": {"Hf136–Cl139": 3.88, "Hf136–W93": 3.56, "Cl139–W96": 2.35}, "height_of_its_Hf_above_the_undisturbed_layer's_highest_heavy_atom_Å": -0.5, "bonded_neighbours_Å": {"W93": "N81 2.06, N64 2.10, N88 2.22, Cl140 2.43", "W96": "N83 2.09, N59 2.11, N84 2.20, Cl139 2.35", "Hf136": "N123 2.18, N88 2.40, N97 2.52, Cl138 2.37, Cl137 2.45, Cl140 2.61", "Cl139": "W96 2.35"}, "bader_charges_e": {"W93": 1.22, "W96": 1.3, "Hf136": 2.3, "Cl139": -0.62}, "moments_muB": {"cell": -0.04, "W93": 0.0, "W96": 0.0, "Hf136": 0.01, "Cl139": 0.0}, "work_function_eV": 4.63, "dipole_e_Å": -0.2}], "positions_Å": {"the reaction's top": "N59 13.59 7.56 10.03; N64 10.61 10.60 10.05; N81 12.03 12.08 12.15; N83 12.19 6.04 12.06; N84 15.13 9.15 12.26; N88 9.00 9.01 12.40; W93 10.63 10.52 12.15; W96 13.61 7.60 12.13; N123 7.33 7.82 14.29; Hf136 9.23 8.89 14.58; Cl137 8.23 10.48 16.05; Cl138 10.00 7.52 16.32; Cl139 13.21 7.60 14.45; Cl140 11.16 10.51 14.55"}, "notes_on_the_results": {"doubts": ["Its saddle wasn't followed down to the reactants and the products.", "The program warned of the electronic state or energy of the products on the surface (unconfirmed state)."]}}], "not_searched": ["No further reaction was searched, since in the learned potential the precursor reacts freely with the face itself."], "rates": {"celsius": [150, 250, 350], "gas_pressure_Pa": 10, "log10_collisions_with_a_site_per_second": [4.2, 4.1, 4.1], "the_whole_molecule": {"vibrations": "estimated", "entropy_of_adsorption_J_per_mol_K_at_250_C_and_1_bar": -205, "desorption": {"log10_prefactor_per_second_at_250_C": 18.6, "arrhenius_activation_energy_eV_at_250_C": {"r²SCAN+rVV10": 3.02, "rev-vdW-DF2": 2.51, "optB88-vdW": 2.55}, "log10_rate_constant_per_second": {"r²SCAN+rVV10": [-17.4, -10.5, -5.8], "rev-vdW-DF2": [-11.3, -5.6, -1.7], "optB88-vdW": [-11.8, -5.9, -2.0], "spread": [6.1, 4.9, 4.1]}}, "log10_share_of_sites_taken_if_it_did_not_react": {"r²SCAN+rVV10": [0.0, 0.0, 0.0], "rev-vdW-DF2": [0.0, 0.0, 0.0], "optB88-vdW": [0.0, 0.0, 0.0], "spread": [0.0, 0.0, 0.0]}}, "reactions": [{"equation": "HfCl₄ → HfCl₃* + Cl*", "note": "By r²SCAN+rVV10 at 150 °C its product mostly falls back, so its rate rests on the assumed further step, and would be higher if that is quicker, as when its parts move apart on the metal or one of them desorbs.", "vibrations": "from the clean face and estimated", "over_its_transition_state_from_the_bound_molecule": {"log10_prefactor_per_second_at_250_C": 13.1, "arrhenius_activation_energy_eV_at_250_C": {"r²SCAN+rVV10": 0.05}, "log10_rate_constant_per_second": {"r²SCAN+rVV10": [12.6, 12.7, 12.7], "rev-vdW-DF2": ["at once", "at once", "at once"], "optB88-vdW": ["at once", "at once", "at once"]}}, "log10_reverse_rate_constant_per_second": {"r²SCAN+rVV10": [11.7, 11.8, 11.9], "rev-vdW-DF2": [11.6, 11.7, 11.8], "optB88-vdW": [11.2, 11.4, 11.6], "spread": [0.5, 0.4, 0.3]}, "log10_rate_of_first_reaching_its_product_per_site_per_second": {"r²SCAN+rVV10": [4.2, 4.1, 4.1], "rev-vdW-DF2": [4.2, 4.1, 4.1], "optB88-vdW": [4.2, 4.1, 4.1], "spread": [0.0, 0.0, 0.0]}, "log10_rate_per_site_per_second": {"r²SCAN+rVV10": [0.8, 0.8, 0.8], "rev-vdW-DF2": [2.6, 2.2, 2.0], "optB88-vdW": [2.9, 2.5, 2.2], "spread": [2.1, 1.7, 1.4]}}]}, "notes_on_the_results": {"doubts": ["The program warned of the electronic state or energy of the layer alone (unconfirmed state)."]}}, "run_times": ["annealing of the layer with the learned potential PET-MAD and D3(BJ), 2 runs (135 to 148 atoms): 210 to 245 s each on 16 vCPUs (Intel Xeon).", "search for the precursor's poses on the layer with the learned potential PET-MAD and D3(BJ), 2 runs (140 to 153 atoms): 443 to 457 s each on 16 vCPUs (Intel Xeon).", "search for the precursor's reaction in the layer with the learned potential PET-MAD and D3(BJ), 3 runs (140 to 153 atoms): 1,667 to 1,926 s each on 16 vCPUs (Intel Xeon).", "r²SCAN+rVV10 relaxation of a molecule in the DFT code, with the learned potential PET-MAD choosing the steps, 2 runs (2 to 5 atoms): 12 to 25 s each on 8 vCPUs (AMD EPYC).", "r²SCAN+rVV10 single point of a molecule in the DFT code, with a search for lower electronic states, 2 runs (2 to 5 atoms): 12 to 30 s each on 8 vCPUs (AMD EPYC).", "r²SCAN+rVV10 relaxation, with the learned potential PET-MAD choosing the steps, 5 runs (151 to 153 atoms): 634 to 997 s each on 32 vCPUs (AMD EPYC, Intel Xeon).", "anneals by molecular dynamics, and relaxations with a learned potential, and not DFT, 6 runs (140 to 153 atoms): 133 to 156 s each on one shared H100.", "r²SCAN+rVV10 relaxation, with the learned potential PET-MAD choosing the steps, 6 runs (135 to 148 atoms): 905 to 1,858 s each on 16 vCPUs (AMD EPYC, Intel Xeon).", "r²SCAN+rVV10 single point, with a search for lower electronic states, 7 runs (148 to 153 atoms): 1,062 to 1,999 s each on 32 vCPUs (AMD EPYC, Intel Xeon).", "r²SCAN+rVV10 search for a saddle in the DFT code, with the learned potential PET-MAD choosing the steps, 3 runs (153 atoms): 1,032 to 3,428 s each on 32 vCPUs (AMD EPYC).", "rev-vdW-DF2 single point, with a search for lower electronic states, 7 runs (148 to 153 atoms): 236 to 1,155 s each on 32 vCPUs (AMD EPYC, Intel Xeon).", "optB88-vdW single point, with a search for lower electronic states, 7 runs (148 to 153 atoms): 205 to 582 s each on 32 vCPUs (AMD EPYC, Intel Xeon).", "rev-vdW-DF2 single point of a molecule in the DFT code, with a search for lower electronic states, 2 runs (2 to 5 atoms): 10 to 24 s each on 8 vCPUs (AMD EPYC).", "optB88-vdW single point of a molecule in the DFT code, with a search for lower electronic states, 2 runs (2 to 5 atoms): 10 to 24 s each on 8 vCPUs (AMD EPYC).", "r²SCAN+rVV10 single point, with a search for lower electronic states, 4 runs (135 to 140 atoms): 2,637 to 4,019 s each on 16 vCPUs (AMD EPYC, Intel Xeon).", "r²SCAN+rVV10 search for a saddle in the DFT code, with the learned potential PET-MAD choosing the steps (140 atoms): 3,275 s on 16 vCPUs (Intel Xeon).", "rev-vdW-DF2 single point, with a search for lower electronic states, 4 runs (135 to 140 atoms): 329 to 448 s each on 16 vCPUs (AMD EPYC, Intel Xeon).", "optB88-vdW single point, with a search for lower electronic states, 4 runs (135 to 140 atoms): 350 to 844 s each on 16 vCPUs (AMD EPYC, Intel Xeon)."]}